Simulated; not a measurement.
{"formula": "SrZr(PO4)2", "space_group": "C2/m", "property": "orbital make-up of the electronic states", "method": {"name": "r²SCAN, with Löwdin's projections of the states", "program": "our DFT code", "known_error": "In our tests on 61 crystals, our DFT code and VASP agreed within 0.05 eV on a centre and 1 point on a share nine times in ten, but another choice of orbitals often changes a share by 10 to 60% of itself, and typically moves a centre by 0.1 eV, or by 0.3 for an early metal's d and 0.7 for a metal's p."}, "notes": ["Our DFT code projects the states on free atoms' orbitals, made orthogonal by Löwdin's method, and our own script averages over energy, so counts and shares are approximate.", "A shell's centre is the mean energy of the middle 80% of its filled states, over all its element's atoms, and its marks are the means around their 10% and 90% points. Its count includes its share of the bonds, so a formally empty shell has one too.", "What a shell has below the lowest energy that is counted, as in the 2s bands of N, O and F, is left out, so its count can be short.", "Energies are from the valence-band top, and states are counted down to −12 eV. A shell may have gaps between its marks, so its centre is a mean and needn't be a level. Weight in a distant band can pull a mark far out, and the centre too.", "The shares of the highest filled and the lowest empty state are means over any states that are degenerate with them. Those within 0.3 eV can differ, since a flatter band nearby can outweigh that state.", "The rest of the states lies in shells that aren't named, such as most elements' outer s, or in no orbital, as between the atoms. Most metals' empty p shells aren't projected on, so their neighbours' counts and shares take in part of that weight.", "The empty d shell of Sr is projected on for the shares, and not for the counts.", "The d shell of Sr is wide enough to take in part of the neighbours' states, so its weight in the filled states can be too high.", "The remaining notes are on the crystal's structure and ground state.", "The gap in r²SCAN is typically 20 to 30% too narrow, by our tests."], "structure": {"cell": {"a": 8.324, "b": 5.339, "c": 7.554, "beta": 92.3}, "sites": [["Sr", "2a", 0, 0, 0], ["Zr", "2c", 0, 0, 0.5], ["P", "4i", 0.3639, 0, 0.7294], ["O", "4i", 0.2366, 0, 0.5765], ["O", "4i", 0.2974, 0, 0.9116], ["O", "8j", 0.0303, 0.2633, 0.2958]], "relaxed_in": "r²SCAN", "starting_structure": "a calculated one from the Open Quantum Materials Database"}, "values": {"filled_shells": {"Zr 4d": {"electrons_per_atom": 1.7, "centre_eV": -4.04, "lower_mark_eV": -7.4, "upper_mark_eV": -1.1}, "P 3p": {"electrons_per_atom": 1.0, "centre_eV": -4.85, "lower_mark_eV": -6.0, "upper_mark_eV": -2.3}, "O 2p": {"electrons_per_atom": 5.0, "centre_eV": -2.61, "lower_mark_eV": -6.0, "upper_mark_eV": -0.5}}, "shares_within_0.3_eV_of_the_valence_band_top_percent": {"O 2p": 97, "P 3p": 1, "Zr 4d": 1, "the rest": 2}, "shares_within_0.3_eV_of_the_conduction_band_bottom_percent": {"Zr 4d": 82, "O 2p": 8, "P 3p": 2, "Sr 4d": 1, "the rest": 6}, "shares_of_the_highest_filled_state_percent": {"O 2p": 97, "Zr 4d": 1, "the rest": 1}, "shares_of_the_lowest_empty_state_percent": {"Zr 4d": 82, "O 2p": 7, "Sr 4d": 3, "P 3p": 1, "the rest": 8}}, "ground_state": {"method": "r²SCAN", "program": "our DFT code", "energy_above_hull_meV_per_atom": 10, "magnetic_order": "none"}, "repeats": [{"of": "the analysis of the shells", "report": ["Our own script projected VASP's r²SCAN states of our DFT code's structure on free atoms' orbitals, made orthogonal by Löwdin's method, so counts and shares are approximate.", "Filled states per atom, of the shells that this analysis covers, with their centre, and in brackets their mean energies around the 10% and the 90% mark: Zr 4d, 1.7 electrons at −4.03 eV (−7.35 to −1.12); P 3p, 1.0 electrons at −4.84 eV (−6.06 to −2.23); O 2p, 5.1 electrons at −2.63 eV (−6.01 to −0.47).", "Energies are from the valence-band top, and states are counted down to −12 eV. A shell may have gaps between its marks, and a little weight in a distant band can pull either one far out."]}, {"of": "the analysis of the band edges", "report": ["Our own script projected VASP's r²SCAN states of our DFT code's structure on free atoms' orbitals, made orthogonal by Löwdin's method, so counts and shares are approximate.", "States within 0.3 eV of the valence-band top: 97% O 2p, 1% P 3p and 1% Zr 4d. The highest filled state itself is 97% O 2p and 1% Zr 4d.", "States within 0.3 eV of the conduction-band bottom: 82% Zr 4d, 8% O 2p, 2% P 3p, 1% Sr 4d and 6% in other orbitals. The lowest empty state itself is 82% Zr 4d, 7% O 2p, 3% Sr 4d, 1% P 3p and 8% in other orbitals.", "The analysis covers only Sr 4d, Zr 4d, P 3p and O 2p, so any other shell, such as the s of Sr and Zr, counts among the other orbitals, however large its part."]}], "notes_on_the_results": {"notes": ["The remaining notes are on the crystal's structure and ground state.", "Another structure of this formula, one from the Materials Project in space group P-1, lies 6 meV per atom below the crystal."]}, "run_times": {"this_property": ["Our DFT code, r²SCAN single point with density of states, 2 runs (12 atoms, 144 k-points, 1,352-point k-mesh for the density of states): 17 to 19 s each on 16 vCPUs (AMD EPYC).", "Of these, the runs added for the analysis of the shells (methods run: r²SCAN) used 4.5 vCPU-minutes.", "Of these, the runs added for the analysis of the band edges (methods run: r²SCAN) used 5.1 vCPU-minutes.", "A calculation may also rest on runs that weren't added for it."]}}